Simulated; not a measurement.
{"material": "amorphous Si₃N₄ on monolayer WS₂", "family": "amorphous insulators on monolayer channels", "design": {"channel": "WS2", "host": "Si", "guest": "Si", "share": 0.3, "nitrogen": 1}, "what": "one periodic stack of amorphous Si₃N₄ and monolayer WS₂, with two interfaces", "formula": "W12H8N88S24Si64", "method": "A stack is periodic, with one perfect trigonal prismatic sheet of 12 formula units between the two faces of a film of the insulator. The film was melted and quenched alone by the learned potential PET-MAD, with every mass set to 25 u, and four hydrogens on each face, which extra anions balance (two H₂O in an oxide). Restraints kept it within 21 Å, the anions apart, and each hydrogen on an anion near its face. That potential, with D3's dispersion, laid the sheet on the film and set the stack's height. Then r²SCAN+rVV10 relaxed its atoms for up to about eight steps at Γ, and r²SCAN at one other k-point lined up the sheet and the film's middle by the potentials at their atoms. The insulator's edges are medians over 4 cells of the glass alone, which PET-MAD quenched and r²SCAN relaxed. They are from PBE0 with 1/ε∞ of exact exchange, in one snapshot of PET-MAD's zero-point and 300 K vibrations. The sheet is cut from the 2H crystal, as r²SCAN+rVV10 relaxes that. Its edges are the free sheet's in HSE06, each moved as spin–orbit coupling moves r²SCAN's. The code is our DFT code, but for the crystal, the spin–orbit shifts and the glass's ε∞, which are VASP's.", "check_against_measurements": {"summary": "This method failed its check, against 20 barriers for holes by photoemission on MoS₂ and WS₂ of one or more layers. A change of insulator was 1.31 eV off (root mean square), where 0.5 was allowed and predicting no change gives 1.28. The values were 1.0 eV off, and the worst, one each of TiO₂ and ZnO, 2.5 eV. Three changes of channel on silica were 0.95 eV off, against 0.57. Six conduction edges by internal photoemission were from 0.4 eV too low to 1.4 eV too high. These figures are from before hydrogen was tethered to the anions in the melt. The channel's gap, which the barrier for electrons subtracts, is unchecked, as are the density, the permittivity and the bonds.", "properties": {}}, "caveats": ["The barriers rest on the dipoles of the film's faces, which the potential and the assumed amount of hydrogen set, and the standard errors leave that out. The potential feels no long-range field, and nothing keeps a film unpolarised. So a stack's barriers are for the film's middle, between faces whose own can differ by 2 eV. An insulator that is grown on a sheet may meet it quite differently, and its screening of the sheet's gap isn't included.", "A stack has a gap if r²SCAN gives it over 0.3 eV at its one k-point. The others are averaged in, and the mean is unsound if they are the majority.", "By our own rule, a cell is partly crystallised if its cations' strongest Bragg peak is over half a perfect crystal's. Glassy ones have 0.15 to 0.4 of it, and some lie between.", "The hybrid's gaps of these glasses can miss those of real films by about 2 eV either way. Silica's is 9.9 eV against a measured 8.9 (Afanas'ev and Stesmans, 2000).", "The quick quench leaves defects in some films, such as molecules of water, or silicon with under four anions."], "this_stack": {"electron_barrier_ev": 1.248, "hole_barrier_ev": 1.317, "r2scan_gap_at_one_k_point_ev": 2.062}, "mean_of_all_stacks": {"electron_barrier_ev": 1.307, "hole_barrier_ev": 1.258, "percent_with_a_gap": 62.5}, "partly_crystallised": false, "strongest_bragg_peak_of_the_cations": 0.165, "closest_pair_across_without_hydrogen": {"atoms": "S–N", "angstrom": 3.15}, "hydrogens_on_no_anion": 0, "oxygens_with_two_or_more_hydrogens": 0, "silicons_with_under_four_anions": 7, "quench_ps": 14.1, "structure_from_learned_potential": {"lattice_angstrom": [[10.97, 0.0, 0.0], [-5.485, 9.5, 0.0], [0.0, 0.0, 27.085]], "sites_fractional": [["W", 0.1816, 0.6569, 0.0545], ["S", 0.848, 0.3234, 0.9961], ["S", 0.8475, 0.3229, 0.1118], ["W", 0.35, 0.9904, 0.0532], ["S", 0.0151, 0.6563, 0.9962], ["S", 0.0145, 0.6576, 0.1118], ["W", 0.1813, 0.1571, 0.0531], ["S", 0.8463, 0.8223, 0.9966], ["S", 0.8511, 0.8257, 0.1125], ["W", 0.3463, 0.4878, 0.0557], ["S", 0.0134, 0.1562, 0.996], ["S", 0.0154, 0.1573, 0.1117], ["W", 0.5151, 0.8246, 0.0557], ["S", 0.1826, 0.4903, 0.9969], ["S", 0.1791, 0.4894, 0.1124], ["W", 0.5144, 0.3227, 0.0542], ["S", 0.1813, 0.9894, 0.9953], ["S", 0.1838, 0.9904, 0.1095], ["W", 0.6838, 0.6568, 0.056], ["S", 0.3488, 0.3251, 0.9964], ["S", 0.3466, 0.3206, 0.112], ["W", 0.8481, 0.9899, 0.0543], ["S", 0.5153, 0.6553, 0.001], ["S", 0.5153, 0.6567, 0.1136], ["W", 0.6812, 0.1566, 0.0541], ["S", 0.3494, 0.822, 0.9966], ["S", 0.3475, 0.8249, 0.1124], ["W", 0.8481, 0.4897, 0.0542], ["S", 0.5158, 0.1575, 0.9957], ["S", 0.5147, 0.1564, 0.1117], ["W", 0.0143, 0.8228, 0.0534], ["S", 0.6816, 0.4914, 0.997], ["S", 0.6813, 0.4879, 0.1127], ["W", 0.0141, 0.323, 0.054], ["S", 0.6804, 0.9881, 0.9966], ["S", 0.683, 0.9921, 0.1123], ["N", 0.1786, 0.0648, 0.6176], ["N", 0.5156, 0.8909, 0.3907], ["Si", 0.9646, 0.8264, 0.5303], ["Si", 0.1091, 0.8716, 0.3887], ["Si", 0.0227, 0.2982, 0.4843], ["N", 0.883, 0.1779, 0.7037], ["N", 0.993, 0.9922, 0.6837], ["Si", 0.2771, 0.1404, 0.2417], ["N", 0.0095, 0.1578, 0.4513], ["Si", 0.6112, 0.1388, 0.8304], ["Si", 0.881, 0.1194, 0.8276], ["Si", 0.666, 0.8721, 0.3919], ["N", 0.4274, 0.1443, 0.5506], ["N", 0.3872, 0.6992, 0.4538], ["Si", 0.7242, 0.2909, 0.44], ["N", 0.7879, 0.9563, 0.8597], ["Si", 0.7047, 0.7552, 0.2753], ["N", 0.8209, 0.6727, 0.4982], ["N", 0.9344, 0.314, 0.5387], ["N", 0.9215, 0.7569, 0.3908], ["N", 0.1824, 0.6737, 0.7523], ["N", 0.6796, 0.7718, 0.4381], ["Si", 0.1748, 0.6697, 0.8181], ["N", 0.3945, 0.3514, 0.5727], ["Si", 0.0581, 0.2986, 0.5747], ["N", 0.9632, 0.1448, 0.6076], ["N", 0.8715, 0.5544, 0.2986], ["Si", 0.2613, 0.0126, 0.5772], ["N", 0.514, 0.7143, 0.8931], ["N", 0.7534, 0.2243, 0.6149], ["N", 0.3158, 0.7124, 0.3176], ["N", 0.1412, 0.0378, 0.3967], ["Si", 0.2903, 0.6022, 0.6087], ["Si", 0.4899, 0.8403, 0.3291], ["N", 0.9941, 0.9176, 0.475], ["N", 0.3737, 0.31, 0.228], ["N", 0.3977, 0.9248, 0.4922], ["N", 0.6029, 0.7537, 0.3348], ["N", 0.5366, 0.291, 0.642], ["N", 0.4938, 0.3088, 0.7553], ["Si", 0.4134, 0.9045, 0.8321], ["N", 0.9988, 0.5499, 0.8331], ["Si", 0.2761, 0.821, 0.5424], ["Si", 0.4108, 0.6189, 0.8443], ["Si", 0.7106, 0.1378, 0.3488], ["Si", 0.9456, 0.1775, 0.3979], ["N", 0.3959, 0.8946, 0.7034], ["Si", 0.5074, 0.5439, 0.351], ["N", 0.1423, 0.2871, 0.5265], ["Si", 0.3415, 0.417, 0.6202], ["Si", 0.4361, 0.0505, 0.7313], ["N", 0.5884, 0.3689, 0.4574], ["N", 0.4985, 0.7908, 0.8121], ["Si", 0.7352, 0.4927, 0.4927], ["N", 0.4691, 0.0404, 0.7914], ["Si", 0.2854, 0.8425, 0.6531], ["N", 0.3409, 0.9171, 0.5979], ["N", 0.4351, 0.4663, 0.8363], ["Si", 0.994, 0.4724, 0.4286], ["Si", 0.5648, 0.1375, 0.2541], ["Si", 0.7262, 0.1102, 0.7378], ["N", 0.8939, 0.2887, 0.4261], ["N", 0.6838, 0.8649, 0.2354], ["N", 0.25, 0.8186, 0.8473], ["N", 0.1101, 0.0214, 0.2153], ["N", 0.1852, 0.4202, 0.6112], ["N", 0.1735, 0.1026, 0.2962], ["Si", 0.9941, 0.0028, 0.6161], ["Si", 0.6428, 0.234, 0.6559], ["N", 0.9929, 0.2678, 0.8567], ["N", 0.1459, 0.8665, 0.54], ["Si", 0.4332, 0.4693, 0.2487], ["Si", 0.4978, 0.6298, 0.4534], ["N", 0.2934, 0.2295, 0.469], ["N", 0.3204, 0.0995, 0.7048], ["N", 0.3634, 0.5764, 0.2303], ["Si", 0.6127, 0.8796, 0.8681], ["N", 0.6153, 0.1559, 0.7095], ["Si", 0.0027, 0.259, 0.3012], ["N", 0.7215, 0.7571, 0.7805], ["Si", 0.7712, 0.2876, 0.5481], ["Si", 0.5968, 0.7917, 0.7591], ["Si", 0.5529, 0.2971, 0.3491], ["Si", 0.0105, 0.0049, 0.2663], ["Si", 0.8645, 0.1785, 0.6436], ["N", 0.8485, 0.4628, 0.4579], ["N", 0.6247, 0.482, 0.3451], ["N", 0.9183, 0.1029, 0.266], ["N", 0.2314, 0.5514, 0.8373], ["N", 0.3964, 0.5198, 0.5026], ["Si", 0.8472, 0.7765, 0.4457], ["Si", 0.3853, 0.8429, 0.4349], ["N", 0.5993, 0.0159, 0.3024], ["Si", 0.2746, 0.5518, 0.2857], ["Si", 0.8999, 0.6348, 0.8182], ["N", 0.7027, 0.9454, 0.7278], ["Si", 0.1843, 0.7142, 0.354], ["N", 0.5956, 0.2789, 0.8499], ["Si", 0.3131, 0.3435, 0.5169], ["N", 0.3877, 0.2481, 0.3716], ["Si", 0.8546, 0.8681, 0.8219], ["N", 0.7571, 0.158, 0.7984], ["N", 0.6368, 0.2203, 0.3839], ["N", 0.1119, 0.8078, 0.3288], ["N", 0.4422, 0.5996, 0.6242], ["N", 0.6852, 0.1352, 0.2168], ["Si", 0.9328, 0.7263, 0.3252], ["N", 0.452, 0.6672, 0.7257], ["Si", 0.9566, 0.4589, 0.3171], ["Si", 0.2061, 0.1694, 0.3529], ["N", 0.9253, 0.7796, 0.8468], ["N", 0.3742, 0.4818, 0.3097], ["N", 0.9461, 0.0383, 0.7866], ["Si", 0.5785, 0.3817, 0.8048], ["Si", 0.894, 0.0209, 0.7263], ["Si", 0.4294, 0.2841, 0.6996], ["Si", 0.4992, 0.5768, 0.683], ["N", 0.8595, 0.2762, 0.3216], ["Si", 0.2772, 0.5798, 0.4957], ["N", 0.9297, 0.6877, 0.752], ["Si", 0.6898, 0.4772, 0.2873], ["N", 0.2664, 0.6618, 0.5502], ["N", 0.0918, 0.4419, 0.2848], ["N", 0.698, 0.3987, 0.5524], ["Si", 0.7399, 0.041, 0.2477], ["N", 0.4551, 0.5016, 0.4109], ["N", 0.25, 0.6733, 0.6564], ["Si", 0.5242, 0.3117, 0.5783], ["N", 0.6285, 0.5786, 0.2553], ["N", 0.1324, 0.8337, 0.6764], ["Si", 0.433, 0.3349, 0.4291], ["N", 0.6715, 0.1799, 0.4961], ["Si", 0.1575, 0.0031, 0.6786], ["Si", 0.073, 0.7212, 0.7241], ["Si", 0.0553, 0.4315, 0.8467], ["N", 0.6555, 0.5979, 0.6963], ["N", 0.7303, 0.5245, 0.7981], ["Si", 0.7463, 0.6352, 0.7478], ["N", 0.0486, 0.5473, 0.3707], ["Si", 0.3289, 0.7155, 0.7146], ["N", 0.8827, 0.8284, 0.289], ["N", 0.1218, 0.4759, 0.4663], ["N", 0.0802, 0.2331, 0.3542], ["N", 0.6039, 0.2911, 0.2879], ["N", 0.7847, 0.0433, 0.3777], ["Si", 0.4992, 0.0923, 0.5078], ["N", 0.3699, 0.3896, 0.6796], ["N", 0.3879, 0.0653, 0.2421], ["N", 0.5563, 0.0004, 0.8727], ["Si", 0.1151, 0.0859, 0.4541], ["N", 0.2336, 0.8179, 0.4073], ["N", 0.9082, 0.8728, 0.5788], ["H", 0.3358, 0.9615, 0.2335], ["H", 0.599, 0.8144, 0.2128], ["H", 0.3242, 0.5763, 0.1965], ["H", 0.0801, 0.9987, 0.1799], ["H", 0.3458, 0.3894, 0.8199], ["H", 0.431, 0.4317, 0.8717], ["H", 0.6585, 0.3358, 0.8784], ["H", 0.5205, 0.6809, 0.9274]]}, "structure_after_r2scan": {"lattice_angstrom": [[10.97, 0.0, 0.0], [-5.485, 9.5, 0.0], [0.0, 0.0, 27.085]], "sites_fractional": [["W", 0.1675, 0.5751, 0.0498], ["S", 0.8335, 0.2422, 0.9912], ["S", 0.8346, 0.2416, 0.1076], ["W", 0.3343, 0.9089, 0.0494], ["S", 0.0009, 0.5747, 0.9917], ["S", 0.0008, 0.5753, 0.1077], ["W", 0.1669, 0.0745, 0.0492], ["S", 0.8329, 0.7404, 0.9918], ["S", 0.8356, 0.7432, 0.1082], ["W", 0.3326, 0.4063, 0.0508], ["S", 0.0001, 0.0746, 0.9911], ["S", 0.9993, 0.0755, 0.1066], ["W", 0.5001, 0.7414, 0.0502], ["S", 0.1686, 0.4091, 0.9918], ["S", 0.1655, 0.4074, 0.108], ["W", 0.5001, 0.2414, 0.0502], ["S", 0.1673, 0.9079, 0.9912], ["S", 0.1676, 0.9081, 0.1072], ["W", 0.6687, 0.575, 0.051], ["S", 0.3342, 0.242, 0.9919], ["S", 0.3323, 0.2391, 0.1081], ["W", 0.8336, 0.9078, 0.0494], ["S", 0.5004, 0.5716, 0.9941], ["S", 0.5005, 0.5744, 0.1087], ["W", 0.6673, 0.0762, 0.0497], ["S", 0.3341, 0.7417, 0.9919], ["S", 0.3338, 0.7425, 0.1079], ["W", 0.8343, 0.408, 0.0499], ["S", 0.5004, 0.0762, 0.9918], ["S", 0.5009, 0.0749, 0.108], ["W", 0.0005, 0.7416, 0.0495], ["S", 0.6673, 0.4087, 0.9924], ["S", 0.6678, 0.4072, 0.1085], ["W", 0.0001, 0.242, 0.049], ["S", 0.6667, 0.9088, 0.9922], ["S", 0.6675, 0.9093, 0.1075], ["N", 0.1797, 0.0835, 0.6189], ["N", 0.5181, 0.9058, 0.3914], ["Si", 0.9677, 0.8451, 0.5313], ["Si", 0.112, 0.8898, 0.3894], ["Si", 0.0282, 0.319, 0.485], ["N", 0.8891, 0.1998, 0.7065], ["N", 0.9955, 0.0106, 0.6851], ["Si", 0.2841, 0.1606, 0.2413], ["N", 0.0149, 0.1775, 0.4524], ["Si", 0.6136, 0.1569, 0.8326], ["Si", 0.883, 0.1352, 0.8299], ["Si", 0.6693, 0.8883, 0.3928], ["N", 0.4307, 0.1652, 0.5522], ["N", 0.3933, 0.7226, 0.4572], ["Si", 0.7422, 0.2968, 0.4409], ["N", 0.7906, 0.9713, 0.8615], ["Si", 0.7086, 0.7739, 0.2755], ["N", 0.8305, 0.6908, 0.4992], ["N", 0.9354, 0.3302, 0.5392], ["N", 0.925, 0.7756, 0.3912], ["N", 0.1863, 0.6922, 0.7535], ["N", 0.6819, 0.7858, 0.4385], ["Si", 0.1793, 0.6858, 0.8189], ["N", 0.3959, 0.3701, 0.5744], ["Si", 0.0603, 0.3175, 0.5759], ["N", 0.9653, 0.164, 0.6093], ["N", 0.8737, 0.572, 0.2993], ["Si", 0.2643, 0.0333, 0.5787], ["N", 0.5174, 0.7272, 0.8942], ["N", 0.7583, 0.2449, 0.6167], ["N", 0.3196, 0.7307, 0.3176], ["N", 0.1435, 0.0561, 0.3967], ["Si", 0.2948, 0.6234, 0.61], ["Si", 0.4937, 0.8581, 0.3296], ["N", 0.9983, 0.9353, 0.4756], ["N", 0.3794, 0.33, 0.2265], ["N", 0.3983, 0.9469, 0.4925], ["N", 0.6058, 0.7724, 0.3347], ["N", 0.5386, 0.3093, 0.6436], ["N", 0.4932, 0.3242, 0.7576], ["Si", 0.4164, 0.921, 0.8337], ["N", 0.0028, 0.5654, 0.8334], ["Si", 0.2803, 0.8426, 0.5439], ["Si", 0.4143, 0.6336, 0.8449], ["Si", 0.7134, 0.155, 0.3495], ["Si", 0.9519, 0.1933, 0.3983], ["N", 0.4003, 0.9156, 0.7054], ["Si", 0.508, 0.5631, 0.3507], ["N", 0.1469, 0.3106, 0.5274], ["Si", 0.3433, 0.4365, 0.6216], ["Si", 0.4394, 0.0715, 0.7337], ["N", 0.5744, 0.4097, 0.4654], ["N", 0.5021, 0.8075, 0.8138], ["Si", 0.7321, 0.5093, 0.4934], ["N", 0.4714, 0.0581, 0.7936], ["Si", 0.2911, 0.8644, 0.6547], ["N", 0.3452, 0.9387, 0.5994], ["N", 0.4398, 0.4782, 0.8377], ["Si", 0.9967, 0.4943, 0.4292], ["Si", 0.5696, 0.1563, 0.2554], ["Si", 0.7298, 0.1299, 0.7398], ["N", 0.9044, 0.3084, 0.4266], ["N", 0.6885, 0.8848, 0.2359], ["N", 0.2536, 0.8324, 0.8494], ["N", 0.1177, 0.039, 0.215], ["N", 0.1874, 0.4414, 0.6124], ["N", 0.1801, 0.124, 0.2956], ["Si", 0.9956, 0.0215, 0.6173], ["Si", 0.6427, 0.2489, 0.6571], ["N", 0.9955, 0.283, 0.8594], ["N", 0.1481, 0.8856, 0.5422], ["Si", 0.437, 0.4884, 0.2478], ["Si", 0.4982, 0.6468, 0.4539], ["N", 0.292, 0.2449, 0.4701], ["N", 0.3231, 0.1181, 0.7058], ["N", 0.3656, 0.595, 0.2296], ["Si", 0.6157, 0.8946, 0.8701], ["N", 0.6188, 0.1755, 0.7114], ["Si", 0.0072, 0.2775, 0.3017], ["N", 0.7244, 0.7746, 0.7821], ["Si", 0.774, 0.3064, 0.5502], ["Si", 0.6017, 0.8108, 0.7603], ["Si", 0.5569, 0.3169, 0.3519], ["Si", 0.0168, 0.0237, 0.2658], ["Si", 0.8681, 0.1983, 0.6462], ["N", 0.841, 0.4731, 0.4567], ["N", 0.6264, 0.5014, 0.3461], ["N", 0.9241, 0.122, 0.2663], ["N", 0.235, 0.5652, 0.8374], ["N", 0.3968, 0.5376, 0.5028], ["Si", 0.8511, 0.7926, 0.4465], ["Si", 0.389, 0.8626, 0.4359], ["N", 0.6016, 0.0346, 0.3034], ["Si", 0.2781, 0.5708, 0.2852], ["Si", 0.9025, 0.6496, 0.8186], ["N", 0.7065, 0.9649, 0.7291], ["Si", 0.1881, 0.7332, 0.3541], ["N", 0.5957, 0.2963, 0.8519], ["Si", 0.3176, 0.362, 0.518], ["N", 0.3912, 0.2681, 0.3734], ["Si", 0.859, 0.8853, 0.8235], ["N", 0.7595, 0.1747, 0.8008], ["N", 0.6415, 0.2379, 0.3868], ["N", 0.115, 0.8265, 0.3293], ["N", 0.4457, 0.6192, 0.6255], ["N", 0.6903, 0.1553, 0.2177], ["Si", 0.9359, 0.7446, 0.3256], ["N", 0.4569, 0.687, 0.727], ["Si", 0.959, 0.4767, 0.3174], ["Si", 0.2108, 0.1881, 0.353], ["N", 0.9302, 0.7957, 0.8469], ["N", 0.3774, 0.5004, 0.3084], ["N", 0.948, 0.0553, 0.7885], ["Si", 0.5772, 0.4005, 0.8074], ["Si", 0.8985, 0.0416, 0.7279], ["Si", 0.4318, 0.3032, 0.7014], ["Si", 0.5035, 0.5963, 0.6839], ["N", 0.8639, 0.2938, 0.3231], ["Si", 0.2804, 0.6004, 0.4976], ["N", 0.9324, 0.7027, 0.7527], ["Si", 0.6914, 0.495, 0.2884], ["N", 0.2697, 0.6829, 0.5519], ["N", 0.0947, 0.46, 0.2855], ["N", 0.7006, 0.4157, 0.5536], ["Si", 0.7468, 0.0614, 0.2475], ["N", 0.447, 0.5224, 0.4091], ["N", 0.2559, 0.6951, 0.6579], ["Si", 0.5272, 0.3319, 0.5797], ["N", 0.6318, 0.5969, 0.2558], ["N", 0.1365, 0.8535, 0.6777], ["Si", 0.4303, 0.3596, 0.4307], ["N", 0.6737, 0.1987, 0.497], ["Si", 0.1602, 0.022, 0.6796], ["Si", 0.0776, 0.741, 0.7253], ["Si", 0.0577, 0.4454, 0.8461], ["N", 0.6592, 0.6162, 0.6974], ["N", 0.7322, 0.5403, 0.7989], ["Si", 0.7493, 0.6531, 0.749], ["N", 0.0515, 0.5661, 0.371], ["Si", 0.3343, 0.7364, 0.7161], ["N", 0.887, 0.848, 0.2894], ["N", 0.1236, 0.4992, 0.4677], ["N", 0.0842, 0.25, 0.3545], ["N", 0.6072, 0.3083, 0.2905], ["N", 0.7876, 0.0613, 0.3794], ["Si", 0.4996, 0.1151, 0.5076], ["N", 0.3738, 0.4096, 0.6808], ["N", 0.3941, 0.0849, 0.2417], ["N", 0.5597, 0.0161, 0.8741], ["Si", 0.1185, 0.1033, 0.4546], ["N", 0.2373, 0.8363, 0.4077], ["N", 0.9093, 0.8918, 0.5796], ["H", 0.3432, 0.9828, 0.2306], ["H", 0.6062, 0.8361, 0.2122], ["H", 0.3304, 0.5996, 0.1955], ["H", 0.0895, 0.009, 0.1799], ["H", 0.3494, 0.4008, 0.8218], ["H", 0.433, 0.4473, 0.8738], ["H", 0.653, 0.3503, 0.8819], ["H", 0.5253, 0.6905, 0.9275]]}, "definitions": "The barrier for holes is the channel's valence edge less the insulator's, and that for electrons is the insulator's conduction edge less the channel's. By our own rule, the glass's valence edge passes over one filled level for every 20 anions, which in oxides usually puts it 0.2 to 0.7 eV under the highest, and with nitrogen can put it further. Its conduction edge passes over up to as many empty levels that are spread over fewer than ten atoms.", "run_times": ["r²SCAN and HSE06 on the channel in our DFT code, 2 runs (3 to 12 atoms): 22 to 28 s each on 16 vCPUs (AMD EPYC, Intel Xeon).", "melt, quench and vibrations of the glass with PET-MAD, 6 runs (133 atoms): 1,193 to 2,616 s each on 4 vCPUs (AMD EPYC, Intel Xeon).", "r²SCAN relaxation of the glass in our DFT code, 4 runs (133 atoms): 79 to 290 s each on 16 vCPUs (AMD EPYC, Intel Xeon).", "levels of the glass in our DFT code, once with HSE06 and twice with dielectric-dependent PBE0, 4 runs (133 atoms): 159 to 554 s each on 16 vCPUs (AMD EPYC).", "r²SCAN relaxation of the glass in our DFT code, with no result, 2 runs: 426 to 489 s each on 16 vCPUs (AMD EPYC, Intel Xeon).", "melt and quench of the film with PET-MAD, 16 runs (160 atoms): 2,621 to 3,256 s each on 4 vCPUs (AMD EPYC).", "relaxation of the sheet on the film with PET-MAD and D3, 16 runs (196 atoms): 550 to 832 s each on 4 vCPUs (AMD EPYC).", "r²SCAN+rVV10 relaxation of the stack in our DFT code, 16 runs (196 atoms): 64 to 168 s each on 16 vCPUs (AMD EPYC, Intel Xeon)."]}